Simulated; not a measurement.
{"formula": "Ba2CaPd3O6", "space_group": "Fmmm", "property": "point defect", "of": {"defect": "O vacancy", "site": ["O", "32p", 0.1875, 0.1171, 0.3986]}, "method": {"name": "DD-RSH-CAM supercell at one k-point, with the atoms held where r²SCAN left them after a search in PBEsol, and corrected for its size", "program": "VASP 6.6.1, with our DFT code for the band gap and the permittivities, and pydefect 0.10.1 for the correction", "known_error": "Seven anion vacancies' levels were 0.2 eV from measured ones on average."}, "notes": ["Charges from +2 to −2 were calculated, in a supercell of 96 atoms whose images lie 11.5 Å apart. There, at one mean-value k-point, away from Γ, VASP relaxed eleven defect structures with PBEsol, and then, with r²SCAN, the best at each charge that the defect held. A relaxation stops, often at its first step in the second functional, once it is predicted to gain under 4 meV more in the first or 8 meV in the second, and that gain is counted. One that runs out of steps may have up to 50 meV left. The size correction (after Kumagai and Oba) uses a static permittivity of 12 to 67 by axis. Of two sites it is on the one that is lowest at a charge of +2, by 0.15 eV in PBEsol. Its other charges were started only there, and on another site its levels may differ.", "The remaining notes are on the crystal's structure and ground state.", "In our tests on compounds of Rh, Ir, Pd, Pt or Au with oxygen or a halogen, the gap in r²SCAN was typically 30 to 50% narrower than HSE06's, which may itself be too wide."], "caution": "Some of these results are doubtful; see the notes after them.", "structure": {"cell": {"a": 8.768, "b": 11.472, "c": 15.015}, "sites": [["Ba", "8f", 0.25, 0.25, 0.25], ["Ba", "8h", 0, 0.2319, 0], ["Ca", "8i", 0, 0, 0.3291], ["Pd", "8g", 0.3257, 0, 0], ["Pd", "16n", 0.1584, 0, 0.1516], ["O", "16m", 0, 0.1175, 0.1947], ["O", "32p", 0.1875, 0.1171, 0.3986]], "relaxed_in": "r²SCAN", "starting_structure": "a measured one from the Crystallography Open Database"}, "values": {"host_band_gap_eV": 4.09, "stable_charges": [1, 0, -1, -2], "transition_levels": [{"charges": "+1/0", "above_valence_band_eV": 1.22, "below_conduction_band_eV": 2.87}, {"charges": "0/-1", "above_valence_band_eV": 2.6, "below_conduction_band_eV": 1.5}, {"charges": "-1/-2", "above_valence_band_eV": 3.71, "below_conduction_band_eV": 0.39}]}, "ground_state": {"method": "r²SCAN", "program": "our DFT code", "energy_above_hull_meV_per_atom": 0, "magnetic_order": "none"}, "notes_on_the_results": {"notes": ["VASP then ran DD-RSH-CAM on five of the defect's structures and on the perfect cell, with the atoms held. Those are the states that were stable in r²SCAN or might become so, and the hybrid hasn't tested any other charge. The valence-band top is the perfect cell's highest level, moved by r²SCAN's step from its k-point to the true top, and the gap of 4.1 eV is DD-RSH-CAM's by our DFT code. DD-RSH-CAM's share of exact exchange falls from 100% at short range to 19% at long range, which is the inverse of the crystal's electronic permittivity, and is half way between at 0.3 Å. Where a band edge is made of d levels whose shell isn't full, DD-RSH-CAM's gap can be far too wide: by 1 to 3 eV in the monoxides from MnO to NiO (Liu et al., 2020, J. Phys.: Condens. Matter 32, 015502). In our tests it is 0.7 eV too wide in TiO₂, whose shell is empty, and in LiCoO₂, whose cobalt has no moment, it is 6.5 eV where HSE06 gives 4.2.", "As the Fermi level rises through the gap, the defect's charge goes from +1 to 0, then −1, then −2. (+1/0) lies 1.22 eV above the valence-band top and 2.87 eV below the conduction-band bottom. (0/−1) lies 2.60 eV above the valence-band top and 1.50 eV below the conduction-band bottom. (−1/−2) lies 3.71 eV above the valence-band top and 0.39 eV below the conduction-band bottom.", "Counting from the valence-band top, the study from r²SCAN's energies, in HSE06's gap of 3.1 eV, has (0/−1) at 2.10 eV; (−1/−2) at 2.70 eV. That puts (0/−1) 0.96 eV and (−1/−2) 0.36 eV below HSE06's conduction-band bottom.", "At a charge of +1, with one unpaired electron and 82% of the atoms' spin on two Pd and two O, its 2 nearest Pd (at first 2.04 Å away) move about 0.05 Å inwards, and its nearest Ca (at first 2.37 Å away) moves about 0.1 Å outwards. At a charge of 0, its 2 nearest Pd (at first 2.04 Å away) move about 0.1 Å inwards, and its nearest Ca (at first 2.37 Å away) moves about 0.05 Å outwards. At a charge of −1, with one unpaired electron and 78% of the atoms' spin on two Pd, its 2 nearest Pd (at first 2.04 Å away) move about 0.15 Å inwards, and its nearest Ca (at first 2.37 Å away) moves about 0.05 Å outwards. At a charge of −2, its 2 nearest Pd (at first 2.04 Å away) move about 0.2 Å inwards, and its nearest Ca (at first 2.37 Å away) moves about 0.05 Å outwards.", "At a charge of +2, DD-RSH-CAM leaves a force of 2.2 eV/Å, net of any in the perfect cell, on an atom of a localised state that misses being stable by 0.16 eV, so that state might gain up to some tenths of an eV by relaxing.", "Not every starting structure settled in the search for a distortion that traps an electron at a charge of +2, so a lower state at a charge of +1 may have been missed.", "In the study in r²SCAN, the last hole at a charge of +1 is bound hardly more deeply, if at all, than one that traps itself in the perfect crystal, which gains perhaps 0.30 eV with its self-interaction avoided. So it may belong or pass to the host, and that charge may not be stable. In the study in r²SCAN, the last electron at a charge of −1 and −2 is bound hardly more deeply, if at all, than one that traps itself in the perfect crystal, which gains 0.82 eV with its self-interaction avoided. So it may belong or pass to the host, and those charges may not be stable."]}, "run_times": {"this_property": ["Our DFT code, r²SCAN DFPT permittivity and Born charges with their ground state (24 atoms, 45 k-points, further k-points of its own for the field's response): 39 s on 16 vCPUs (AMD EPYC).", "Our DFT code, RPA@r²SCAN dielectric matrix at one q-point with its ground state (24 atoms, 2 k-points, 1,575 empty bands, 150 eV screening cutoff): 1.8 min on 16 vCPUs (Intel Xeon).", "Our DFT code, DD-RSH-CAM single point (24 atoms, 32 k-points): 2.8 min on 16 vCPUs (Intel Xeon).", "Our DFT code, DD-RSH-CAM's screened stand-in single point with band energies (24 atoms, 32 k-points, bands at 5 k-points): 7.0 min on 16 vCPUs (Intel Xeon).", "Our DFT code, r²SCAN single point (24 atoms, 32 k-points): 20 s on 4 vCPUs (Intel Xeon).", "Our DFT code, HSE06 single point with band energies (24 atoms, 32 k-points, bands at 5 k-points): 2.7 min on 16 vCPUs (AMD EPYC).", "Our DFT code, r²SCAN single point with band energies (24 atoms, 63 k-points, bands at 4 k-points): 27 s on 4 vCPUs (Intel Xeon).", "Our DFT code, r²SCAN DFPT Γ-point phonons, permittivity and Born charges with their ground state (24 atoms, 45 k-points, further k-points of its own for the field's response): 1.9 min on 16 vCPUs (AMD EPYC).", "Our DFT code, r²SCAN DFPT Γ-point phonons with their ground state (24 atoms, 189 k-points): 3.7 min on 16 vCPUs (AMD EPYC).", "pydefect, finite-size charge corrections, 17 runs: 2 to 5 s each on 4 vCPUs, summing to 48 s.", "Its runs, timed or not, include those on the perfect crystal, and the semilocal search for the defect's structures."]}}